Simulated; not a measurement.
{"formula": "K3LiPu2S6", "space_group": "C2/m", "property": "magnetic ground state among collinear orders", "method": {"name": "r²SCAN+rVV10", "program": "dft", "known_error": "On compounds of Ce, Yb and the actinides in our tests, it told rightly whether a magnet has a net moment or is an antiferromagnet in 29 of 41, and gave moments to 30 of 43 that have no magnetic order."}, "notes": ["The moments are spins alone, and a site's is that within a sphere whose radius is about 0.4 of its atom's shortest bond.", "A label such as S1 counts that element's sites, in the structure's order.", "The values with spin–orbit coupling rest on a further run, with no atom moved and the spins started along c. All the others leave it out. A small change in an actinide's spin doesn't show that the coupling matters little.", "A partly filled 5f shell has several states in r²SCAN, and a calculation can end in one that is up to 0.1 eV per atom above the lowest, with another gap and another ranking of the magnetic orders.", "The moments on plutonium are the spins alone, without the orbital moment, which opposes the spin and is usually as large or larger. The real moments on plutonium, and their order, may be quite different, or they may vanish. With five 5f electrons plutonium's real moment is about 1 μB at most, and with six it is zero, so a larger spin here doesn't mean a larger real moment.", "r²SCAN puts the filled 5f levels of plutonium too high and the empty ones too low, so the real gap may be much wider than r²SCAN's."], "caution": "Some of these results are doubtful; see the notes after them.", "structure": {"cell": {"a": 6.922, "b": 12.177, "c": 7.563, "beta": 108.02}, "sites": [["K", "2a", 0, 0, 0], ["K", "4g", 0, 0.3412, 0], ["Li", "2d", 0, 0.5, 0.5], ["Pu", "4h", 0, 0.1669, 0.5], ["S", "4i", 0.2208, 0, 0.6977], ["S", "8j", 0.2412, 0.3254, 0.7032]], "relaxed_in": "r²SCAN+rVV10", "starting_structure": "a calculated one from the Alexandria database"}, "values": {"magnetic_order": "ferromagnetic", "kind_of_order_is_decided_in_this_method": false, "net_moment_μB_per_formula_unit": 8.0, "magnetisation_T": 0.31, "site_moments_μB": {"Pu": 4.03, "S1": -0.08, "S2": -0.1}, "with_spin_orbit": {"sizes_of_spin_moments_μB": {"Pu": 3.82}, "net_spin_moment_μB_per_formula_unit": 7.72}, "without_it_on_the_same_k_points": {"sizes_of_spin_moments_μB": {"Pu": 4.03}, "net_spin_moment_μB_per_formula_unit": 8.0}, "list_of_orders": [{"order": "spins opposed in none of the Pu–Pu pairs at 4.01 Å, none at 4.07 Å and all at 7.56 Å", "energy_meV_per_magnetic_atom": -0.2}, {"order": "parallel spins", "energy_meV_per_magnetic_atom": 0}, {"order": "spins opposed in none of the Pu–Pu pairs at 4.01 Å, all at 4.07 Å and none at 7.56 Å", "energy_meV_per_magnetic_atom": 5.6}, {"order": "spins opposed in none of the Pu–Pu pairs at 4.01 Å, all at 4.07 Å and all at 7.56 Å", "energy_meV_per_magnetic_atom": 5.8}, {"order": "spins opposed in all of the Pu–Pu pairs at 4.01 Å, none at 4.07 Å and none at 7.56 Å", "energy_meV_per_magnetic_atom": 36}]}, "ground_state": {"method": "r²SCAN+rVV10", "program": "dft", "energy_above_hull_meV_per_atom": 7}, "notes_on_the_results": {"notes": ["By their coarse meshes of k-points, the list's energies can be several meV off.", "The magnetic order is undecided, since the lowest states are too close to rank with confidence. One of them has opposed spins and no net moment, and the values are for another.", "This is the lowest state found from 11 collinear starts. The list's distances and energies, per Pu, are from rougher runs with fewer k-points, on the structure relaxed from parallel spins. With the full k-points, and relaxed only where that promised a gain, the best other state lies 0.1 meV per Pu higher. The list leaves out further states, from +7.5 up."]}}